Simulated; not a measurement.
{"formula": "AgBiOF2", "space_group": "Cmcm", "property": "electric field gradients and quadrupole couplings", "method": {"name": "r²SCAN", "program": "dft", "known_error": "In our tests on 74 crystals, 83 quadrupole couplings of various elements lay typically 10% from the measured ones, and within 25% four times in five, though small ones can be far off."}, "notes": ["The gradients are for atoms at rest. Vzz is the tensor's principal value of largest size. A coupling is the size of eQVzz/h, for the isotope's tabulated quadrupole moment Q (Stone, IAEA, INDC(NDS)-0833, 2021, and for Bi arXiv:2503.19488). The gradients are calculated with harder PAW data than usual, which can change the gradients at elements other than Bi by about a tenth.", "Spin–orbit coupling is left out, which can move the gradients at and beside Bi. In our tests it moved some heavy elements' by next to nothing, and Bi's in Bi₂Se₃ by over half.", "The remaining notes are on the crystal's structure and ground state.", "r²SCAN puts Cu's and Ag's filled d levels too high, so such a compound's gap is typically 1 to 2 eV too narrow, and can close.", "With spin–orbit coupling a gap in r²SCAN is usually too narrow, so it needn't be nearer the real one than the gap without."], "structure": {"cell": {"a": 3.524, "b": 12.057, "c": 7.267}, "sites": [["Ag", "4a", 0, 0, 0], ["Bi", "4c", 0, 0.2792, 0.25], ["O", "4c", 0, 0.8924, 0.25], ["F", "8f", 0, 0.3336, 0.5532]], "relaxed_in": "r²SCAN", "starting_structure": "a calculated one from the Open Quantum Materials Database"}, "values": {"sites": {"Ag": {"Vzz_1e21_V_per_m2": -16.3, "asymmetry": 0.03}, "Bi": {"Vzz_1e21_V_per_m2": 32.9, "asymmetry": 0.1, "Vzz_axis": "along c", "isotope": "209Bi", "quadrupole_coupling_size_MHz": 336, "highest_NQR_line_MHz": 55.9}, "O": {"Vzz_1e21_V_per_m2": -3.64, "asymmetry": 0.43, "isotope": "17O", "quadrupole_coupling_size_MHz": 2.26, "highest_NQR_line_MHz": 0.654}, "F": {"Vzz_1e21_V_per_m2": 3.43, "asymmetry": 0.22}}}, "ground_state": {"method": "r²SCAN", "program": "dft", "energy_above_hull_meV_per_atom": 28, "magnetic_order": "none"}, "notes_on_the_results": {"notes": ["By Löwdin's projections, Bi's p orbital along the axis of Vzz holds 0.45 electrons, and the two across it 0.52 each on average. These counts move charge from anions to cations, so they compare only between sites with like neighbours, and to about 0.03 electron. In our tests an imbalance of under 0.2 electron followed the gradient poorly."]}, "run_times": {"this_property": ["r²SCAN single point with electric field gradients (10 atoms, 270 k-points, 800 eV cutoff): 30 s on 4 vCPUs (AMD EPYC).", "r²SCAN single point (10 atoms, 270 k-points): 15 s on 4 vCPUs (AMD EPYC).", "Together these used 3.0 vCPU-minutes."]}}